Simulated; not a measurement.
{"formula": "Sc2ZnGa3", "space_group": "Fmmm", "property": "Bader charges", "method": {"name": "r²SCAN, with Bader's analysis of the density", "program": "our DFT code", "known_error": "In our tests on over 100 crystals, our DFT code's and VASP's mean charges of an element differed by 0.01 e in the median, and by about 0.3 e at most, in perchlorates, where our DFT code's match a calculation with all the electrons."}, "notes": ["A Bader charge is not an oxidation state: in a salt it's usually smaller, and in an alloy it also counts how the atoms share the space.", "Our own script averages the atoms' charges, and gives any maximum of the density on a bond between two like atoms of a non-metal or metalloid to those atoms.", "Electrons between the atoms, as in an electride, count as an atom's unless the density has a maximum there."], "caution": "The crystal's structure or ground state is in some doubt; see the notes after the results.", "structure": {"cell": {"a": 6.606, "b": 8.536, "c": 14.782}, "sites": [["Sc", "8f", 0.25, 0.25, 0.25], ["Sc", "8g", 0.2497, 0, 0], ["Zn", "8i", 0, 0, 0.3333], ["Ga", "8i", 0, 0, 0.1679], ["Ga", "16m", 0, 0.2484, 0.416]], "relaxed_in": "r²SCAN", "starting_structure": "a calculated one from the Alexandria database"}, "values": {"mean_charges_e": {"Sc": 1.44, "Zn": -0.54, "Ga": -0.78}, "mean_basin_volumes_Å3": {"Sc": 12.0, "Zn": 18.1, "Ga": 20.7}}, "ground_state": {"method": "r²SCAN", "program": "our DFT code", "energy_above_hull_meV_per_atom": 10, "magnetic_order": "none"}, "notes_on_the_results": {"notes": ["The remaining notes are on the crystal's structure and ground state.", "Another structure of this formula, one built by analogy with a form of Lu₂CuGa₃, in space group P3m1, lies 9 meV per atom below the crystal."]}, "run_times": {"this_property": ["Our DFT code, r²SCAN single point with Bader charges (12 atoms, 504 k-points): 15 s on 16 vCPUs (AMD EPYC)."]}}